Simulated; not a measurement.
{"property": "migration barrier of a dopant or an impurity", "host": "ZnO", "host_structure": "wurtzite", "guest": "S", "defect": "interstitial S", "charge": 2, "unpaired_electrons": 0, "choice_of_charge": "A rough first look in r²SCAN tried the charges +2, 0 and −2, and set aside −2, for which it had no lowest form that held its carriers. This one was taken as the lowest of the rest over part of the gap. It needn't be the stable one at a given Fermi level.", "definition": "The highest point of the lowest path that was found on which the guest can travel without end in at least one direction, counted from the defect's lowest form (a form is a relaxed local minimum), at a fixed charge and spin. As for diffusion in equilibrium, the path needn't pass through that form, though a guest that starts there has to get out of it first. The guest may take a host atom's site while that atom stays beside it (within 3.3 Å for the lowest form, unless the path has a lower one, and about 4.7 Å on the way, or 0.3 Å more in the larger cell). It leaves out the energy to form the defect, and any trapping at others.", "method": "Plane-wave PAW DFT in our DFT code, on the host's r²SCAN lattice, with the supercell fixed and all atoms free. Forms were relaxed from many starts and joined by climbing-image elastic bands, in r²SCAN at 420 eV, in 96 sites with one mean-value k-point. The search then went on from its low forms and hops in 300 sites with one mean-value k-point. In all it took 149 relaxations and 128 bands in r²SCAN. r²SCAN's barrier is from single points on the deciding structures, at 520 eV with 2×2×2 k-points. HSE06's adds to each of those the change from r²SCAN to HSE06 in the 96-site cell, where both relaxed the forms and the bands. HSE06 had no search of its own. The barrier has no spin polarisation. Single points at 420 eV, with the searches' k-points, then tested the lowest form and the highest saddle against r²SCAN's triplet and, if that lay under 2.5 eV above, against a start with opposite spins. Warnings about magnetism can come from those. A charged cell has a uniform background, and no correction, which would nearly cancel in a barrier. There is no zero-point, thermal, spin–orbit or added dispersion term.", "known_errors": "Against measured barriers of interstitials, r²SCAN missed 13 in covalent semiconductors, mostly silicon, by 0.11 eV on average (at worst 0.75 too low); 5 of H, Li and He in TiO₂, SnO₂ and In₂O₃ by 0.42 eV on average (at worst 1.15 too low); and 10 loosely measured ones, most in nitrides, by 0.43 eV on average (at worst 1.15 too low). HSE06 did about as well. None was of a halogen or in HfO₂, ZrO₂ or Al₂O₃, and a measured barrier can include trapping or be along a harder direction. The search can miss a lower form or path. A second one, with other random starts and twice the effort, moved 3 of 97 barriers by over 0.1 eV. VASP, on the same structures, came within 0.02 eV of 18 r²SCAN barriers of closed-shell defects in hosts with a gap, on average, and 0.11 at worst.", "migration_barrier_eV": {"r2SCAN": 0.88, "HSE06": 1.14}, "r2SCAN_barrier_is_for_travel": "within the (0 0 1) plane", "directions": {"about": "These are r²SCAN's as relaxed, and those by extent count from form A. Directions and planes are in the conventional cell, and stand for their equivalents, which together may span more dimensions than one path does. All but the lowest had a lighter search, and so are upper bounds.", "r2SCAN_barriers_by_extent_of_travel_eV": {"within the (0 0 1) plane": 0.88, "in all three dimensions": 1.03}}, "path": {"about": "Structures and energies here are r²SCAN's as relaxed, before the final single points, and energies count from form A. A letter stands for all of a form's copies by symmetry, and a hop may be taken either way. Up to five of the lowest forms are listed, with those on the path. Other atoms than those named may lie well off their sites.", "forms": {"A": {"r2SCAN_energy_eV": 0.0, "is": "S 0.9 Å from a site of O, with a displaced O atom 1.6 Å from it. Nearest to the guest are 2 O at 1.56 to 1.63 Å."}, "B": {"r2SCAN_energy_eV": 0.03, "is": "S between the sites. Nearest to the guest are 2 O at 1.59 to 1.65 Å."}, "C": {"r2SCAN_energy_eV": 0.06, "is": "S between the sites, with a displaced Zn atom 2.2 Å from it. Nearest to the guest are 2 O at 1.62 Å."}, "D": {"r2SCAN_energy_eV": 0.31, "is": "S between the sites. Nearest to the guest are 2 O at 1.58 to 1.60 Å."}, "E": {"r2SCAN_energy_eV": 0.36, "is": "S between the sites, with a displaced Zn atom 2.2 Å from it. Nearest to the guest are 2 O at 1.62 Å."}, "F": {"r2SCAN_energy_eV": 0.38, "is": "S between the sites. Nearest to the guest are 2 O at 1.58 to 1.68 Å."}, "G": {"r2SCAN_energy_eV": 0.7, "is": "S 0.8 Å from a site of O. Nearest to the guest are 1 O at 1.57 Å."}, "H": {"r2SCAN_energy_eV": 0.79, "is": "S 0.9 Å from a site of O. Nearest to the guest are 1 O at 1.57 Å."}}, "hops": [{"hop": 1, "between": ["H", "A"], "largest_moves": "O by 1.3 Å and O by 1.1 Å", "r2SCAN_energies_along_it_eV": [0.82, 0.88, 0.66, 0.21, 0.03, 0.0], "is_the_highest": true}, {"hop": 2, "between": ["D", "A"], "largest_moves": "O by 1.1 Å and S by 0.8 Å", "r2SCAN_energies_along_it_eV": [0.31, 0.64, 0.24, 0.02, 0.0]}, {"hop": 3, "between": ["D", "E"], "largest_moves": "O by 0.8 Å and S by 0.6 Å", "r2SCAN_energies_along_it_eV": [0.31, 0.34, 0.37, 0.37, 0.36]}, {"hop": 4, "between": ["A", "F"], "largest_moves": "O by 1.1 Å and S by 0.7 Å", "r2SCAN_energies_along_it_eV": [0.0, 0.2, 0.6, 0.45, 0.38]}, {"hop": 5, "between": ["F", "G"], "largest_moves": "O by 0.9 Å", "r2SCAN_energies_along_it_eV": [0.38, 0.49, 0.75, 0.73, 0.71]}, {"hop": 6, "between": ["B", "G"], "largest_moves": "O by 0.9 Å, O by 0.8 Å and S by 0.4 Å", "r2SCAN_energies_along_it_eV": [0.04, 0.11, 0.55, 0.75, 0.7]}, {"hop": 7, "between": ["B", "C"], "largest_moves": "O by 1.0 Å and S by 0.8 Å", "r2SCAN_energies_along_it_eV": [0.04, 0.13, 0.55, 0.26, 0.14, 0.06]}, {"hop": 8, "between": ["C", "C"], "largest_moves": "S by 1.1 Å", "r2SCAN_energies_along_it_eV": [0.06, 0.16, 0.57, 0.16, 0.06]}], "a_sequence_of_hops_that_repeats": [1, 1, 2, 3, 3, 2, 4, 5, 6, 7, 8, 7, 6, 5, 4], "at_the_highest_saddle": "Nearest to the guest are 1 O at 1.56 Å.", "in_HSE06": "Its value is from another path than this one, which comes close in r²SCAN."}, "r2SCAN_as_relaxed_by_sites_in_the_supercell_eV": {"96": 0.87, "300": 0.89, "96, for the larger cell's form and saddle": 0.88}, "structures": {"about": "The cells are the host's r²SCAN ones. The atoms are those within 4.5 Å of the guest, in Å from it, as r²SCAN relaxed them. The saddle needn't lie beside the lowest form.", "space_group": "P6_3mc (186)", "conventional_cell_ang": [[3.235, 0.0, 0.0], [-1.618, 2.802, 0.0], [0.0, 0.0, 5.211]], "supercell_ang": [[0.0, 0.0, -15.634], [8.088, -14.008, 0.0], [-8.088, -14.008, 0.0]], "lowest_form": ["S 0.00 0.00 0.00", "O -0.72 1.12 0.81", "O -1.00 -1.28 0.19", "Zn 1.99 -0.38 1.10", "Zn -0.02 0.78 -2.22", "Zn -2.32 -0.01 1.39", "O 1.80 -2.15 0.25", "O 1.68 -0.17 -2.43", "O -1.75 -0.09 -2.47", "Zn 0.20 -2.95 0.98", "Zn -1.60 -1.92 -1.90", "Zn 1.70 -2.02 -1.73", "Zn -0.07 3.01 1.07", "O 3.26 0.81 0.29", "O 1.61 -0.13 2.98", "O -0.03 2.70 -2.34", "O -1.74 -0.15 3.15", "O -3.50 0.86 0.26", "Zn -0.03 0.84 3.53", "O 0.01 -2.89 -2.30", "Zn 3.23 0.81 -1.71", "Zn -3.31 0.84 -1.72", "O 1.58 3.60 0.30", "O -0.02 2.74 3.00", "O -1.71 3.70 0.30", "O -0.01 -2.90 2.91", "Zn 3.21 2.67 0.94", "Zn 1.59 3.61 -1.69", "Zn -1.65 3.63 -1.68", "Zn -3.31 2.75 0.92", "Zn 1.63 -2.02 3.61", "Zn -1.62 -2.04 3.64"], "highest_saddle": ["S 0.00 0.00 0.00", "O -1.42 -0.58 -0.26", "O 0.61 2.18 0.22", "Zn 1.11 -1.80 1.12", "Zn -1.10 1.85 1.19", "O 2.41 -0.63 0.21", "Zn -1.08 -0.64 -2.42", "Zn 2.36 1.27 0.89", "Zn 0.62 2.18 -1.88", "Zn 2.25 -0.63 -1.83", "O 0.64 -1.56 -2.48", "O -1.01 1.30 -2.51", "Zn -2.80 -1.63 0.87", "O -0.98 1.32 2.97", "O 0.70 -1.57 2.95", "O 0.67 -3.39 0.20", "O -2.63 2.26 0.19", "O 2.25 1.25 -2.39", "Zn -0.95 -0.61 3.46", "O 2.27 1.25 2.83", "Zn -2.61 2.20 -1.81", "Zn 0.64 -3.41 -1.81", "O -2.72 -1.61 -2.55", "O -2.56 -1.52 2.78", "Zn 0.71 2.22 3.54", "Zn 2.34 -0.58 3.54", "O -2.59 -3.41 0.17", "Zn 0.67 4.17 0.84", "O -4.27 -0.59 0.17", "Zn 4.04 -1.59 0.85", "O 3.89 2.20 0.19"]}, "warnings_in_any_run_including_those_set_aside": {"cutoff_below_recommended": "The cutoff of 420 eV is below the recommended 500 eV.", "lost_moment": "An atom or the cell lost its initial magnetic moment.", "barrier_in_doubt": "The path is highest at an end point, so it has no barrier, to the accuracy of force_tolerance.", "neb_end_point": "The last end point is at least 1.203 eV higher than another geometry on the same side of the energy maximum, so the barrier from this end point is underestimated."}, "run_times": ["a first look at one charge, with several r²SCAN relaxations side by side, in our DFT code (97 atoms): 392 s on 16 vCPUs (AMD EPYC).", "a stretch of the search, which is many r²SCAN relaxations and elastic bands, in our DFT code, 8 runs (97 to 301 atoms): 4,773 to 8,214 s each on 16 vCPUs (AMD EPYC).", "r²SCAN single point, in our DFT code, 2 runs (97 atoms): 24 to 27 s each on 16 vCPUs (AMD EPYC).", "r²SCAN single point, at the higher cutoff and on the finer mesh, in our DFT code, 7 runs (301 atoms): 394 to 606 s each on 16 vCPUs (AMD EPYC).", "relaxations in r²SCAN and then in HSE06, in our DFT code, 3 runs (97 atoms): 111 to 140 s each on 16 vCPUs (AMD EPYC).", "elastic bands in r²SCAN and then in HSE06, with their ends' relaxations, in our DFT code, 4 runs (97 atoms): 653 to 964 s each on 16 vCPUs (AMD EPYC).", "HSE06 single point, in our DFT code (97 atoms): 104 s on 16 vCPUs (AMD EPYC).", "r²SCAN single points that test a closed shell against spin-polarised states, in our DFT code (301 atoms): 1,009 s on 16 vCPUs (AMD EPYC).", "r²SCAN and HSE06 single points that test a closed shell against spin-polarised states, in our DFT code, 2 runs (97 atoms): 502 to 759 s each on 16 vCPUs (AMD EPYC)."]}